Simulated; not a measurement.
{"formula": "Rb2CeSnS4", "space_group": "P2/m", "property": "band gap", "method": {"name": "HSE06, without phonons or spin–orbit coupling, but for the values that name the coupling", "program": "dft", "known_error": "In our three tests on gaps that end in an empty f level, HSE06 without spin–orbit coupling lay 0 to 1.1 eV above the measured optical gap."}, "notes": ["The change that spin–orbit coupling makes to the gap is from HSE06 made self-consistent with it.", "Coordinates of k are in the reciprocal axes of the conventional cell.", "The remaining notes are on the crystal's structure and ground state.", "r²SCAN leaves the 4f electron of trivalent Ce at the Fermi level, which can make an insulator a metal. A partly filled 4f shell has several states in r²SCAN, and a calculation can end in one that is up to 0.1 eV per atom above the lowest.", "The ground state's two gaps alone don't show whether spin–orbit coupling has inverted the bands."], "caution": "The crystal's structure or ground state is in some doubt; see the notes after the results.", "values": {"band_gap_eV": 0.91, "gap_type": "direct", "valence_top_at": "zone-boundary point k = (0, 0.5, 0.5)", "conduction_bottom_at": "zone-boundary point k = (0, 0.5, 0.5)", "least_direct_gap_eV": 0.91, "band_gap_with_spin_orbit_eV": 0.82, "least_direct_gap_with_spin_orbit_eV": 0.82}, "structure": {"cell": {"a": 7.29, "b": 4.16, "c": 7.836, "beta": 107.29}, "sites": [["Rb", "1a", 0, 0, 0], ["Rb", "1e", 0.5, 0.5, 0], ["Ce", "1f", 0, 0.5, 0.5], ["Sn", "1g", 0.5, 0, 0.5], ["S", "2m", 0.2222, 0, 0.6938], ["S", "2n", 0.2516, 0.5, 0.3057]], "relaxed_in": "r²SCAN+rVV10", "starting_structure": "a calculated one from the Alexandria database"}, "ground_state": {"method": "r²SCAN+rVV10", "program": "dft", "energy_above_hull_meV_per_atom": 63, "band_gap_eV": 0.28, "band_gap_with_spin_orbit_eV": 0.14, "magnetic_order": "none"}, "notes_on_the_results": {"notes": ["The remaining notes are on the crystal's structure and ground state.", "Its Ce comes out tetravalent, with no moment, which is doubtful in a compound without N, O, F or Cl: in our tests Ce was trivalent in all 30 such compounds that had a gap and a measured structure, though most of their formulas ask for that. So the real crystal, if it exists, may have moments on Ce, and then a narrower gap or none, whatever the method's usual error."]}, "run_times": {"this_property": ["HSE06 single point with band energies, 6 runs (8 atoms): from 38 s (30 k-points, bands at 7 k-points) to 3.9 min (72 k-points, bands at 7 k-points) on 16 vCPUs, summing to 9.2 min.", "HSE06 single point, 3 runs (8 atoms): from 23 s (45 k-points) to 2.1 min (72 k-points) on 16 vCPUs, summing to 3.0 min.", "HSE06+SOC single point with band energies, 2 runs (8 atoms, 45 k-points): 3.6 min (bands at 3 k-points) and 8.6 min (bands at 7 k-points) on 16 vCPUs.", "Together these used 6.5 vCPU-hours."]}}